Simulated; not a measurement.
{"formula": "C24H42Br2N2S2Si2", "space_group": "P-1", "property": "orbital make-up of the electronic states", "method": {"name": "r²SCAN+rVV10, with Löwdin's projections of the states", "program": "our DFT code", "known_error": "In our tests on 61 crystals, our DFT code and VASP agreed within 0.05 eV on a centre and 1 point on a share nine times in ten, but another choice of orbitals often changes a share by 10 to 60% of itself, and typically moves a centre by 0.1 eV, or by 0.3 for an early metal's d and 0.7 for a metal's p."}, "notes": ["Our DFT code projects the states on free atoms' orbitals, made orthogonal by Löwdin's method, and our own script averages over energy, so counts and shares are approximate.", "A shell's centre is the mean energy of the middle 80% of its filled states, over all its element's atoms, and its marks are the means around their 10% and 90% points. Its count includes its share of the bonds, so a formally empty shell has one too.", "What a shell has below the lowest energy that is counted, as in the 2s bands of N, O and F, is left out, so its count can be short.", "Energies are from the valence-band top, and states are counted down to −12 eV. A shell may have gaps between its marks, so its centre is a mean and needn't be a level. Weight in a distant band can pull a mark far out, and the centre too.", "The shares of the highest filled and the lowest empty state are means over any states that are degenerate with them. Those within 0.3 eV can differ, since a flatter band nearby can outweigh that state.", "The rest of the states lies in shells that aren't named, such as most elements' outer s, or in no orbital, as between the atoms.", "These states are calculated without spin–orbit coupling, which would split Br 4p.", "The remaining notes are on the crystal's structure and ground state.", "In a crystal of molecules, the gap in r²SCAN+rVV10 was typically 35 to 45% narrower than by G₀W₀ in our tests."], "structure": {"cell": {"a": 7.45, "b": 7.767, "c": 13.93, "alpha": 95.3, "beta": 91.71, "gamma": 118.28}, "sites": [["N", "2i", 0.1447, 0.2327, 0.3521], ["H", "2i", 0.0375, 0.1244, 0.822], ["H", "2i", 0.0121, 0.1171, 0.0639], ["H", "2i", 0.0875, 0.771, 0.1076], ["H", "2i", 0.1258, 0.4081, 0.6125], ["H", "2i", 0.0864, 0.4585, 0.0523], ["H", "2i", 0.1344, 0.2072, 0.6586], ["H", "2i", 0.1589, 0.7675, 0.2815], ["H", "2i", 0.1782, 0.3651, 0.8829], ["H", "2i", 0.1994, 0.929, 0.8154], ["H", "2i", 0.2287, 0.1973, 0.1461], ["H", "2i", 0.2591, 0.2462, 0.0248], ["H", "2i", 0.3047, 0.4505, 0.7097], ["H", "2i", 0.2802, 0.7872, 0.9542], ["H", "2i", 0.2782, 0.8514, 0.6472], ["H", "2i", 0.4048, 0.691, 0.8779], ["H", "2i", 0.39, 0.7465, 0.146], ["H", "2i", 0.4288, 0.7566, 0.6974], ["H", "2i", 0.4644, 0.6136, 0.0616], ["H", "2i", 0.4737, 0.5858, 0.1857], ["H", "2i", 0.5072, 0.9471, 0.9047], ["H", "2i", 0.4978, 1.0065, 0.7254], ["Si", "2i", 0.0145, 0.4211, 0.2206], ["C", "2i", 0.0058, 0.6595, 0.2481], ["C", "2i", 0.0323, 0.2611, 0.8427], ["C", "2i", 0.148, 0.3527, 0.6788], ["C", "2i", 0.1611, 0.3995, 0.3276], ["C", "2i", 0.1665, 0.4332, 0.1124], ["C", "2i", 0.166, 0.2376, 0.0854], ["C", "2i", 0.2399, 0.8109, 0.7999], ["C", "2i", 0.2831, 0.2663, 0.4257], ["C", "2i", 0.3637, 0.8087, 0.8892], ["C", "2i", 0.3672, 0.8579, 0.7124], ["C", "2i", 0.385, 0.6044, 0.1274], ["C", "2i", 0.4181, 0.4605, 0.4622], ["S", "2i", 0.3528, 0.6056, 0.3969], ["Br", "2i", 0.2775, 0.044, 0.4718]], "relaxed_in": "r²SCAN+rVV10", "starting_structure": "a measured one from the Crystallography Open Database"}, "values": {"filled_shells": {"N 2p": {"electrons_per_atom": 3.5, "centre_eV": -3.89, "lower_mark_eV": -9.6, "upper_mark_eV": -1.1}, "H 1s": {"electrons_per_atom": 0.7, "centre_eV": -4.51, "lower_mark_eV": -8.6, "upper_mark_eV": -2.2}, "Si 3p": {"electrons_per_atom": 1.7, "centre_eV": -3.23, "lower_mark_eV": -8.6, "upper_mark_eV": -1.0}, "C 2p": {"electrons_per_atom": 3.1, "centre_eV": -4.42, "lower_mark_eV": -7.9, "upper_mark_eV": -1.8}, "S 3p": {"electrons_per_atom": 3.7, "centre_eV": -3.66, "lower_mark_eV": -7.8, "upper_mark_eV": -1.2}, "Br 4p": {"electrons_per_atom": 5.0, "centre_eV": -2.74, "lower_mark_eV": -6.2, "upper_mark_eV": -1.0}}, "shares_within_0.3_eV_of_the_valence_band_top_percent": {"C 2p": 77, "Br 4p": 18, "N 2p": 2, "H 1s": 1, "the rest": 2}, "shares_within_0.3_eV_of_the_conduction_band_bottom_percent": {"C 2p": 66, "S 3p": 21, "Br 4p": 3, "N 2p": 3, "Si 3p": 1, "H 1s": 1, "the rest": 5}, "shares_of_the_highest_filled_state_percent": {"C 2p": 76, "Br 4p": 18, "N 2p": 2, "H 1s": 1, "the rest": 2}, "shares_of_the_lowest_empty_state_percent": {"C 2p": 66, "S 3p": 22, "Br 4p": 3, "N 2p": 3, "Si 3p": 1, "H 1s": 1, "the rest": 5}}, "ground_state": {"method": "r²SCAN+rVV10", "program": "our DFT code", "energy_above_hull_meV_per_atom": 180, "magnetic_order": "none"}, "run_times": {"this_property": ["Our DFT code, r²SCAN+rVV10 single point with density of states (74 atoms, 48 k-points, 288-point k-mesh for the density of states): 2.6 min on 16 vCPUs (AMD EPYC)."]}}